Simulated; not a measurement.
{"formula": "Sc3Zn7Ga4", "space_group": "C2/m", "property": "relaxed structure and formation energy", "method": {"name": "r²SCAN", "program": "dft", "known_error": "On alloys and other crystals with few anions or none in our tests, it missed measured formation enthalpies by 0.05 eV per atom and volumes by 1.5% on average. Its competing phases and elements may have used any of our builds. Put on one zero, their energies agreed within 0.13 meV per atom in nine of ten, but about one magnetic run in fifty ended in another state."}, "notes": ["A learned potential took the relaxation's first steps, and DFT finished it. No distortion of lower symmetry was looked for, except any that an order of spins or orbitals brings, so the crystal may be unstable against one.", "The hull is built from a list of measured and predicted phases of these elements, in the same method. Most of those were relaxed by a learned potential and then loosely by DFT, which in a few left the potential's cell as it was.", "In our tests the cohesive energies of 22 transition metals missed by 0.4 eV per atom on average, and a compound carries its elements' errors in proportion.", "The states at the Fermi level are averaged over about 0.1 eV.", "A label such as Sc1 counts that element's sites, in the structure's order.", "The formation energy is relative to hcp Sc (ferromagnetic in r²SCAN, unlike the real metal; the moments lower that metal by about 40 meV per Sc atom), hcp Zn and α-Ga.", "Our list of phases has no other structure of this formula, so none was compared."], "structure": {"cell": {"a": 15.128, "b": 4.079, "c": 9.305, "beta": 127.6}, "sites": [["Sc", "2a", 0, 0, 0], ["Sc", "4i", 0.2956, 0, 0.2936], ["Zn", "2c", 0, 0, 0.5], ["Zn", "4i", 0.1469, 0, 0.4293], ["Zn", "4i", 0.3489, 0, 0.9842], ["Zn", "4i", 0.497, 0, 0.6763], ["Ga", "4i", 0.1417, 0, 0.8571], ["Ga", "4i", 0.3499, 0, 0.7248]], "relaxed_in": "r²SCAN", "before_relaxation": {"source": "a guess, made by putting other elements into another crystal's structure, and relaxing or resizing it with learned potentials", "space_group": "C2/m", "cell": {"a": 15.051, "b": 4.1, "c": 9.326, "beta": 127.73}, "sites": [["Sc", "2a", 0, 0, 0], ["Sc", "4i", 0.2956, 0, 0.2896], ["Zn", "2c", 0, 0, 0.5], ["Zn", "4i", 0.146, 0, 0.4259], ["Zn", "4i", 0.3482, 0, 0.9852], ["Zn", "4i", 0.4948, 0, 0.6735], ["Ga", "4i", 0.1371, 0, 0.8554], ["Ga", "4i", 0.3485, 0, 0.7245]]}}, "values": {"formation_energy_eV_per_atom": -0.413, "energy_above_hull_meV_per_atom": 7, "cohesive_energy_eV_per_atom": 2.82, "band_gap_eV": 0.0, "states_at_fermi_level_per_eV_per_atom": 0.3, "unenhanced_sommerfeld_coefficient_mJ_per_K2_per_mol_of_atoms": 0.7, "density_g_per_cm3": 6.36, "volume_Å3_per_atom": 16.25, "magnetic_order": "none", "dimensions_of_bonding": 3, "is_polar": false, "nearest_neighbours_Å": {"Zn–Ga": 2.42, "Zn–Zn": 2.54, "Sc–Ga": 2.93}, "neighbours": {"Sc1": "6 Ga (4 at 2.96 and 2 at 3.14 Å), 6 Zn (4 at 3.00 and 2 at 3.17 Å) and 2 Sc at 3.54 Å", "Sc2": "5 Ga (2 at 2.93, 2 at 2.94 and 1 at 3.22 Å), 10 Zn at 2.95 to 3.43 Å and 1 Sc at 3.54 Å", "Zn1": "6 Zn (4 at 2.63 and 2 at 2.67 Å), 2 Ga at 2.64 Å and 4 Sc at 3.19 Å", "Zn2": "3 Ga (2 at 2.51 and 1 at 2.59 Å), 3 Zn (1 at 2.67 and 2 at 2.69 Å) and 4 Sc (2 at 2.97, 1 at 3.17 and 1 at 3.18 Å)", "Zn3": "4 Ga (1 at 2.42, 2 at 2.47 and 1 at 2.59 Å), 1 Zn at 2.54 Å and 4 Sc (2 at 2.95 and 2 at 3.00 Å)", "Zn4": "3 Ga (1 at 2.53 and 2 at 2.70 Å), 5 Zn (1 at 2.54, 2 at 2.63 and 2 at 2.69 Å) and 2 Sc at 2.95 and 2.97 Å", "Ga1": "6 Zn at 2.47 to 2.70 Å and 4 Sc (2 at 2.94, 1 at 3.14 and 1 at 3.22 Å)", "Ga2": "5 Zn at 2.42 to 2.59 Å and 4 Sc (2 at 2.93 and 2 at 2.96 Å)"}, "shortest_distances_of_other_pairs_Å": {"Ga–Ga": 3.37}, "lowest_mixture_of_other_formulas": [{"formula": "Sc2Zn17", "space_group": "R-3m", "share_of_atoms": 0.41, "formation_energy_eV_per_atom": -0.212, "structure_is_by_analogy": true}, {"formula": "Sc2ZnGa5", "space_group": "Pbam", "share_of_atoms": 0.306, "formation_energy_eV_per_atom": -0.519, "structure_is_from": "Alexandria"}, {"formula": "ScZnGa", "space_group": "P6_3mc", "share_of_atoms": 0.284, "formation_energy_eV_per_atom": -0.617, "structure_is_from": "our own calculations"}], "energy_above_that_mixture_meV_per_atom": 7}, "notes_on_the_results": {"notes": ["The relaxed crystal is itself among the listed phases, one built by analogy with a form of Y₃Zn₇Ga₄.", "No lower state came from starting with parallel or opposed spins."]}, "run_times": {"relaxation_and_ground_state": ["The learned potential PET-MAD, first guess at the structure, which DFT may not use (14 atoms): 10 s on 4 vCPUs (AMD EPYC).", "r²SCAN single point, 5 runs (14 atoms): from 10 s (144 k-points, light settings) to 20 s (40 k-points, spin-polarised) on 4 vCPUs (AMD EPYC), summing to 75 s.", "r²SCAN single point, 9 runs: from 10 s (14 atoms, 135 k-points, spin-polarised, light settings) to 22 s (28 atoms, 90 k-points, spin-polarised, light settings) on 16 vCPUs (AMD EPYC), summing to 2.2 min.", "r²SCAN relaxation (14 atoms, 160 k-points, 5 steps): 15 s on 16 vCPUs (AMD EPYC).", "r²SCAN single point with band energies (14 atoms, 225 k-points, bands at 309 k-points): 21 s on 16 vCPUs (AMD EPYC).", "Together these used 51 vCPU-minutes."]}}